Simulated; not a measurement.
{"formula": "Hf2Ti4Ga3C3", "space_group": "C2/c", "property": "relaxed structure and formation energy", "method": {"name": "r²SCAN", "program": "dft", "known_error": "On alloys and other crystals with few anions or none in our tests, it missed measured formation enthalpies by 0.05 eV per atom and volumes by 1.5% on average. Its competing phases and elements may have used any of our builds. Put on one zero, their energies agreed within 0.13 meV per atom in nine of ten, but about one magnetic run in fifty ended in another state."}, "notes": ["A learned potential took the relaxation's first steps, and DFT finished it. No distortion of lower symmetry was looked for, except any that an order of spins or orbitals brings, so the crystal may be unstable against one.", "The values with spin–orbit coupling rest on a further run, with no atom moved. All the others leave it out.", "The hull is built from a list of measured and predicted phases of these elements, in the same method. Most of those were relaxed by a learned potential and then loosely by DFT, which in a few left the potential's cell as it was.", "In our tests the cohesive energies of 22 transition metals missed by 0.4 eV per atom on average, and a compound carries its elements' errors in proportion.", "The states at the Fermi level are averaged over about 0.1 eV.", "A label such as Ti1 counts that element's sites, in the structure's order.", "Our list of phases has no other structure of this formula, so none was compared."], "values": {"formation_energy_eV_per_atom": -0.859, "energy_above_hull_meV_per_atom": 0, "cohesive_energy_eV_per_atom": 6.09, "band_gap_eV": 0.0, "states_at_fermi_level_per_eV_per_atom": 0.38, "unenhanced_sommerfeld_coefficient_mJ_per_K2_per_mol_of_atoms": 0.89, "density_g_per_cm3": 7.7, "volume_Å3_per_atom": 14.26, "magnetic_order": "none", "formation_energy_with_spin_orbit_eV_per_atom": -0.859, "band_gap_with_spin_orbit_eV": 0.0, "states_at_fermi_level_with_spin_orbit_per_eV_per_atom": 0.38, "dimensions_of_bonding": 3, "is_polar": false, "nearest_neighbours_Å": {"Ti–C": 2.11, "Hf–C": 2.25, "Ti–Ga": 2.78}, "neighbours": {"Hf": "3 C (2 at 2.25 and 1 at 2.26 Å), 3 Ga (2 at 3.03 and 1 at 3.04 Å), 8 Ti (2 at 3.03, 2 at 3.12 and 4 at 3.15 Å) and 1 Hf at 3.22 Å", "Ti1 and Ti2": "3 C at 2.11 to 2.12 Å, 3 Ga at 2.78 to 2.79 Å, 5 Ti at 2.85 to 3.14 Å and 4 Hf at 3.03 to 3.15 Å", "Ga1 and Ga2": "4 Ti at 2.78 to 2.79 Å, 4 Ga at 2.82 Å and 2 Hf at 3.03 to 3.04 Å", "C1 and C2": "4 Ti at 2.11 to 2.12 Å and 2 Hf at 2.25 to 2.26 Å [CTi₄Hf₂ octahedron, angles 85 to 96°]"}, "lowest_mixture_of_other_formulas": [{"formula": "Ti2GaC", "space_group": "P6_3/mmc", "share_of_atoms": 0.667, "formation_energy_eV_per_atom": -0.852, "structure_is_from": "the Materials Project"}, {"formula": "Hf3GaC2", "space_group": "P6_3/mmc", "share_of_atoms": 0.25, "formation_energy_eV_per_atom": -0.954, "structure_is_from": "Alexandria"}, {"formula": "HfGa", "space_group": "I4_1/amd", "share_of_atoms": 0.083, "formation_energy_eV_per_atom": -0.604, "structure_is_by_analogy": true}], "energy_above_that_mixture_meV_per_atom": -2}, "structure": {"cell": {"a": 9.4, "b": 5.428, "c": 13.777, "beta": 103.09}, "sites": [["Hf", "8f", 0.0494, 0.0823, 0.9001], ["Ti", "8f", 0.1104, 0.4145, 0.0818], ["Ti", "8f", 0.2241, 0.4177, 0.4182], ["Ga", "4e", 0, 0.499, 0.25], ["Ga", "8f", 0.2087, 0.1251, 0.2501], ["C", "4c", 0.25, 0.25, 0], ["C", "8f", 0.0838, 0.2514, 0.5]], "relaxed_in": "r²SCAN", "before_relaxation": {"source": "a calculated one from the Open Quantum Materials Database", "space_group": "C2/c", "cell": {"a": 9.432, "b": 5.449, "c": 13.848, "beta": 102.99}, "sites": [["Hf", "8f", 0.0504, 0.0824, 0.9016], ["Ti", "8f", 0.1102, 0.4154, 0.0817], ["Ti", "8f", 0.2239, 0.4175, 0.4182], ["Ga", "4e", 0, 0.5101, 0.25], ["Ga", "8f", 0.2043, 0.1229, 0.2498], ["C", "4c", 0.25, 0.25, 0], ["C", "8f", 0.0835, 0.2506, 0.5]]}}, "notes_on_the_results": {"notes": ["Through its 3 C, Hf shares edges with 1 Hf and 2 Ti, and corners with 1 Hf (Hf–C–Hf 180°) and 8 Ti. Through its 3 C, each Ti shares edges with 1 Hf and 2 Ti, and corners with 4 Hf and 5 Ti (Ti–C–Ti 95 to 180°). That count leaves out Ga.", "The formation energy is relative to hcp Hf, ω-Ti (lower in r²SCAN than its usual form), α-Ga and graphite.", "The HfGa in the mixture lies 29 meV per atom below a measured form, which is in space group Pbcm (COD 1522450).", "No lower state came from starting with parallel or opposed spins."]}, "run_times": {"relaxation_and_ground_state": ["The learned potential PET-MAD, first guess at the structure, which DFT may not use (24 atoms): 14 s on 4 vCPUs (Intel Xeon).", "r²SCAN single point (24 atoms, 30 k-points, spin-polarised): 1.8 min on 4 vCPUs (Intel Xeon).", "r²SCAN single point, 11 runs: from 10 s (24 atoms, 96 k-points, light settings) to 93 s (24 atoms, 96 k-points, spin-polarised, light settings) on 16 vCPUs, summing to 5.2 min.", "r²SCAN relaxation (24 atoms, 120 k-points, 7 steps): 27 s on 16 vCPUs (AMD EPYC).", "r²SCAN single point with band energies (24 atoms, 144 k-points, bands at 164 k-points): 40 s on 16 vCPUs (AMD EPYC).", "r²SCAN single point with density of states (24 atoms, 54 k-points, 432-point k-mesh for the density of states): 21 s on 16 vCPUs (AMD EPYC).", "r²SCAN+SOC single point with density of states (24 atoms, 54 k-points, 432-point k-mesh for the density of states): 57 s on 16 vCPUs (AMD EPYC).", "Together these used 2.2 vCPU-hours."]}}